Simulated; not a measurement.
{"formula": "Ba3SrIr2O9", "space_group": "C2/c", "property": "electric field gradients and quadrupole couplings", "method": {"name": "r²SCAN", "program": "dft", "known_error": "These runs use the DFT code's usual PAW data, as the ground state did."}, "notes": ["The gradients are for atoms at rest. Vzz is the tensor's principal value of largest size. A coupling is the size of eQVzz/h, for the isotope's tabulated quadrupole moment Q (Stone, IAEA, INDC(NDS)-0833, 2021). A site's number counts its element's sites in the structure's order.", "Spin–orbit coupling is left out, which can move the gradients at and beside Ir. In our tests it moved some heavy elements' by next to nothing, and Bi's in Bi₂Se₃ by over half.", "The gradients are those of the magnetic state, whose order, uneven filling of the orbitals or slight distortion can give a site a gradient or an asymmetry that the structure's symmetry forbids. Where it makes a site's atoms differ, the largest is given. An NQR line leaves out the hyperfine field of that order, which would split it.", "The gradient at Ir depends on how its open d shell is filled, which spin–orbit coupling, left out here, can change. In our tests on four salts of Fe with nearly degenerate d orbitals, the splittings were mostly 1.6 to 3 times too large.", "The remaining notes are on the crystal's structure and ground state.", "The magnetic orders were compared without spin–orbit coupling, which is strong on Ir, and can change which is lowest.", "r²SCAN can choose the wrong magnetic order, or give one to a crystal that really has none."], "caution": "Some of these results are doubtful; see the notes after them.", "values": {"sites": {"Ba1": {"Vzz_1e21_V_per_m2": 10.1, "asymmetry": 0.8, "isotope": "137Ba", "quadrupole_coupling_size_MHz": 57.6, "highest_NQR_line_MHz": 31.7}, "Ba2": {"Vzz_1e21_V_per_m2": 4.19, "asymmetry": 0.63, "isotope": "137Ba", "quadrupole_coupling_size_MHz": 23.9, "highest_NQR_line_MHz": 12.7}, "Sr": {"Vzz_1e21_V_per_m2": 1.9, "asymmetry": 0.85, "isotope": "87Sr", "quadrupole_coupling_size_MHz": 14.0, "highest_NQR_line_MHz": 2.2}, "Ir": {"Vzz_1e21_V_per_m2": 21.6, "asymmetry": 0.16, "Vzz_axis": "along c", "isotope": "191Ir", "quadrupole_coupling_size_MHz": 427, "highest_NQR_line_MHz": 214}, "O1": {"Vzz_1e21_V_per_m2": -5.99, "asymmetry": 0.11, "isotope": "17O", "quadrupole_coupling_size_MHz": 3.71, "highest_NQR_line_MHz": 1.11}, "O2": {"Vzz_1e21_V_per_m2": 8.26, "asymmetry": 0.15, "isotope": "17O", "quadrupole_coupling_size_MHz": 5.11, "highest_NQR_line_MHz": 1.53}, "O3": {"Vzz_1e21_V_per_m2": 7.88, "asymmetry": 0.1, "isotope": "17O", "quadrupole_coupling_size_MHz": 4.88, "highest_NQR_line_MHz": 1.46}, "O4": {"Vzz_1e21_V_per_m2": 8.16, "asymmetry": 0.06, "isotope": "17O", "quadrupole_coupling_size_MHz": 5.05, "highest_NQR_line_MHz": 1.52}, "O5": {"Vzz_1e21_V_per_m2": -5.99, "asymmetry": 0.05, "isotope": "17O", "quadrupole_coupling_size_MHz": 3.71, "highest_NQR_line_MHz": 1.11}}}, "structure": {"cell": {"a": 6.029, "b": 10.322, "c": 14.891, "beta": 92.95}, "sites": [["Ba", "4e", 0, 0.0098, 0.25], ["Ba", "8f", 0.0076, 0.3331, 0.5899], ["Sr", "4a", 0, 0, 0], ["Ir", "8f", 0.0229, 0.336, 0.1663], ["O", "4e", 0, 0.4912, 0.25], ["O", "8f", 0.0444, 0.1817, 0.095], ["O", "8f", 0.1784, 0.4083, 0.4239], ["O", "8f", 0.2311, 0.0904, 0.8933], ["O", "8f", 0.2287, 0.2613, 0.2649]], "relaxed_in": "r²SCAN", "starting_structure": "a calculated one from the Materials Project"}, "ground_state": {"method": "r²SCAN", "program": "dft", "energy_above_hull_meV_per_atom": 13, "magnetic_order": "antiferromagnetic"}, "notes_on_the_results": {"notes": ["By Löwdin's projections in the DFT code, Ir's d orbitals hold 6.83 electrons, and dxy + dx²−y² − (dxz + dyz)/2 − dz² is +0.30, with z along the axis of Vzz. These counts move charge from anions to cations, so they compare only between sites with like neighbours, and to about 0.03 electron. A positive imbalance makes Vzz more positive, but uneven p orbitals, which aren't counted, often outweigh it.", "The gradient at Ir is less sure than the known error says.", "Where the asymmetry is near 1, Vzz's sign and axis say little.", "The remaining notes are on the crystal's structure and ground state.", "Without a U, the gap in r²SCAN of a compound with moments on an open d shell can be several times too narrow.", "By the formula's charges, its Ir has four 5d electrons, and in an octahedron spin–orbit coupling usually leaves such an ion with no moment (J = 0). So the real crystal may well have no moments on Ir, and no order of them. In our tests K₂OsBr₆ and Ba₂YIrO₆ kept their moments even with the coupling, though both are really non-magnetic (Warzanowski et al., doi:10.1103/PhysRevB.108.125120, 2023; and Hammerath et al., arXiv:1707.06027, 2017).", "We don't give the band gap with spin–orbit coupling, which is in doubt."]}, "run_times": {"this_property": ["r²SCAN single point with electric field gradients (60 atoms, 112 k-points, spin-polarised): 1.9 min on 16 vCPUs (Intel Xeon).", "r²SCAN single point with electric field gradients on a coarser k-mesh as a check (60 atoms, 60 k-points, spin-polarised): 2.4 min on 16 vCPUs (Intel Xeon).", "r²SCAN single point (60 atoms, 96 k-points, spin-polarised): 7.3 min on 16 vCPUs (AMD EPYC).", "Together these used 3.1 vCPU-hours."]}}